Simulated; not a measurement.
{"formula": "NiPd2Sn8", "space_group": "P-1", "property": "orbital make-up of the electronic states", "method": {"name": "r²SCAN, with Löwdin's projections of the states", "program": "our DFT code", "known_error": "In our tests on 61 crystals, our DFT code and VASP agreed within 0.05 eV on a centre and 1 point on a share nine times in ten, but another choice of orbitals often changes a share by 10 to 60% of itself, and typically moves a centre by 0.1 eV, or by 0.3 for an early metal's d and 0.7 for a metal's p."}, "notes": ["Our DFT code projects the states on free atoms' orbitals, made orthogonal by Löwdin's method, and our own script averages over energy, so counts and shares are approximate.", "A shell's centre is the mean energy of the middle 80% of its filled states, over all its element's atoms, and its marks are the means around their 10% and 90% points. Its count includes its share of the bonds, so a formally empty shell has one too.", "Energies are from the Fermi level, and states are counted down to −12 eV, or −17 for Sn 5s and Sn 5p. A shell may have gaps between its marks, so its centre is a mean and needn't be a level. Weight in a distant band can pull a mark far out, and the centre too.", "Densities of states are of both spins, and are converged to about 5%, except beside narrow peaks and in dips. Those at the Fermi level are averaged over about 0.1 eV, so beside a steep edge they take in its tail.", "The rest of the states lies in shells that aren't named, such as most elements' outer s, or in no orbital, as between the atoms. Most metals' empty p shells aren't projected on, so their neighbours' counts and shares take in part of that weight.", "These states are calculated without spin–orbit coupling, which would split Sn 5p.", "The remaining notes are on the crystal's structure and ground state.", "r²SCAN puts grey tin, the reference for Sn, about 0.1 eV per atom too far below white tin, the metal (against the real difference in Mehl et al., arXiv:2010.07168). So a metal's formation energy can be about 0.1 eV too high for each Sn atom, as our fit to measured intermetallics also finds, with a wide scatter. That changes its energy above the hull only where elemental Sn is a competing phase."], "values": {"filled_shells": {"Ni 3d": {"electrons_per_atom": 8.9, "centre_eV": -2.25, "lower_mark_eV": -3.3, "upper_mark_eV": -1.2}, "Pd 4d": {"electrons_per_atom": 9.3, "centre_eV": -3.71, "lower_mark_eV": -5.4, "upper_mark_eV": -2.2}, "Sn 5s": {"electrons_per_atom": 1.6, "centre_eV": -7.04, "lower_mark_eV": -9.8, "upper_mark_eV": -2.2}, "Sn 5p": {"electrons_per_atom": 2.4, "centre_eV": -3.17, "lower_mark_eV": -7.9, "upper_mark_eV": -0.6}}, "states_at_the_fermi_level_per_eV_per_atom": 0.48, "mean_states_per_eV_per_atom_in_ranges_from_the_fermi_level": {"−1.5 to 0 eV": 0.5, "−0.3 to 0 eV": 0.47, "0 to 0.3 eV": 0.44, "0 to 1.5 eV": 0.44}, "shares_at_the_fermi_level_percent": {"Sn 5p": 67, "Sn 5s": 12, "Ni 3d": 8, "Pd 4d": 7, "the rest": 5}, "states_at_the_fermi_level_per_eV_per_atom_of_its_element": {"Ni 3d": 0.42, "Pd 4d": 0.19, "Sn 5s": 0.082, "Sn 5p": 0.44}}, "structure": {"cell": {"a": 5.234, "b": 6.6, "c": 8.255, "alpha": 72.54, "beta": 89.55, "gamma": 74.45}, "sites": [["Ni", "1a", 0, 0, 0], ["Pd", "2i", 0.1819, 0.4144, 0.3928], ["Sn", "2i", 0.1783, 0.128, 0.2218], ["Sn", "2i", 0.236, 0.1956, 0.7548], ["Sn", "2i", 0.2795, 0.7212, 0.5429], ["Sn", "2i", 0.362, 0.6331, 0.1027]], "relaxed_in": "r²SCAN", "starting_structure": "a calculated one from the Alexandria database"}, "ground_state": {"method": "r²SCAN", "program": "our DFT code", "energy_above_hull_meV_per_atom": 115, "magnetic_order": "none"}, "notes_on_the_results": {"notes": ["Within 1.5 eV of the Fermi level the density of states, per eV and atom and averaged over about 0.1 eV, is highest (0.74) at the lower end of that range. Within 1.5 eV of the Fermi level it is lowest (0.41) at the upper end of that range."]}, "run_times": {"this_property": ["Our DFT code, r²SCAN single point with density of states (11 atoms, 210 k-points, 1,287-point k-mesh for the density of states): 49 s on 16 vCPUs (AMD EPYC)."]}}